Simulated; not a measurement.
{"formula": "Ti4Ta2In", "space_group": "C2/m", "property": "magnetocrystalline anisotropy and orbital moments", "method": {"name": "r²SCAN with spin–orbit coupling, in the projected form, by second variation, summed by tetrahedra, without the spins' canting", "program": "dft", "known_error": "On 20 ferromagnetic metals in our tests, given their measured structures and orders, it had the measured easy direction for 16 and the anisotropy constant within a factor of two for 10, but another order can reverse its sign. r²SCAN has no unique form for spins that can tilt. On 60 random magnets with small cells, in the DFT code but with smearing, older PAW data and coarser k-meshes, the spin–orbit part in its multicollinear form, which we trust less, differed from the projected form's by a median of 21%, and had the other sign for 6."}, "notes": ["The anisotropy field is 2K/M, the magnetic hardness is √(K/μ₀M²), and the bound on the energy product is for a coercivity as large as that field.", "With so heavy an element, second variation can be a third off a self-consistent result.", "The anisotropy is for 0 K, and includes the dipolar energy. We haven't tested the orbital moments against measurements.", "An element's sites are numbered as they come in the structure.", "The remaining notes are on the crystal's structure and ground state.", "r²SCAN can give a metal moments that are too large, or that the real one lacks, and can choose the wrong order."], "values": {"anisotropy_constant_MJ_per_m3": 2.24, "anisotropy_energy_meV_per_magnetic_atom": 0.45, "easy_axis": "b", "hard_axis": "[0.45 0 1]", "direction_is_clear_of_the_k_point_error": true, "anisotropy_field_T": 13, "magnetic_hardness_parameter": 3.79, "bound_on_the_energy_product_kJ_per_m3": 39, "spin_magnetisation_T": 0.44, "orbital_moments_μB": {"spins along b": {"Ti1": -0.05, "Ti2": -0.041, "Ta": -0.032, "In": -0.005}, "spins along [−0.04 0 1]": {"Ti1": -0.056, "Ti2": -0.033, "Ta": -0.042, "In": -0.005}}}, "structure": {"cell": {"a": 18.985, "b": 4.702, "c": 2.869, "beta": 95.05}, "sites": [["Ti", "4i", 0.1473, 0, 0.4337], ["Ti", "4i", 0.4247, 0, 0.3404], ["Ta", "4i", 0.2859, 0, 0.8594], ["In", "2a", 0, 0, 0]], "relaxed_in": "r²SCAN", "starting_structure": "a calculated one from the Alexandria database"}, "ground_state": {"method": "r²SCAN", "program": "dft", "energy_above_hull_meV_per_atom": 52, "magnetic_order": "ferromagnetic"}, "notes_on_the_results": {"notes": ["Spin–orbit coupling is added to the collinear state by second variation. In r²SCAN the spin moments within atomic spheres are Ti1 0.93, Ti2 1.03, Ta −0.11, In −0.05 μB.", "The easiest direction is b. Spins along [−0.04 0 1] cost 0.45 meV per magnetic atom more, and along [0.45 0 1], the hardest, 0.52. The barrier between the first two is K = 2.24 MJ/m³, to within about 0.27 from the k-points and how they are summed.", "In meV per magnetic atom, the energy along [−0.04 0 1] less that along b is made of +0.342 from spin–orbit coupling in second variation with smearing, +0.106 from removing the smearing and −0.003 from the dipolar fields between the atoms (without a sample's shape). Half the change in each element's spin–orbit energy is Ti −0.022, Ta +0.361, In −0.041. That splits what two elements cause together equally between them, and would add up to the first part if second order were exact.", "Orbital moments are means over a site's atoms, projected on orthogonalised (Löwdin) atomic orbitals, in second variation, and positive where parallel to the atom's spin.", "The dipolar part is summed over the spin density of the run without spin–orbit coupling. It leaves out each atom's field on itself, taking an atom to be all the points that lie nearest to it.", "In its projected form, r²SCAN sees the spin density only along the direction that is being tested, so a tilt of the spins away from that direction has no exchange field. Symmetry lets the spins cant when they lie along some of these directions. The projected form leaves out the energy of that canting, which can exceed the whole anisotropy, and reverse its sign.", "The finest k-mesh has 9,828 points. The directions' energies are summed on it by tetrahedra, which have no smearing but converge more slowly with the k-mesh. The density, the spin and orbital moments and the elements' shares have a Gaussian smearing of 0.1 eV. The PAW data and the cutoff, of 396 eV, are the defaults of the DFT code."]}, "run_times": {"this_property": ["r²SCAN single point (7 atoms, 364 k-points, spin-polarised): 31 s on 4 vCPUs (Intel Xeon).", "NumPy and SciPy, dipolar sum over the spin density: 3 s on 4 vCPUs (Intel Xeon).", "r²SCAN single point with force-theorem magnetic anisotropy, continued from the converged state, 3 runs (7 atoms, 364 k-points, spin-polarised): from 61 s to 13 min (9,828-point k-mesh for the non-self-consistent bands) on 4 vCPUs (Intel Xeon), summing to 19 min.", "Together these used 79 vCPU-minutes."]}}